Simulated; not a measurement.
{"formula": "Sn2ICl3", "space_group": "C2/m", "property": "orbital make-up of the electronic states", "method": {"name": "r²SCAN+rVV10, with Löwdin's projections of the states", "program": "our DFT code", "known_error": "In our tests on 61 crystals, our DFT code and VASP agreed within 0.05 eV on a centre and 1 point on a share nine times in ten, but another choice of orbitals often changes a share by 10 to 60% of itself, and typically moves a centre by 0.1 eV, or by 0.3 for an early metal's d and 0.7 for a metal's p."}, "notes": ["Our DFT code projects the states on free atoms' orbitals, made orthogonal by Löwdin's method, and our own script averages over energy, so counts and shares are approximate.", "A shell's centre is the mean energy of the middle 80% of its filled states, over all its element's atoms, and its marks are the means around their 10% and 90% points. Its count includes its share of the bonds, so a formally empty shell has one too.", "Energies are from the valence-band top, and states are counted down to −17 eV. A shell may have gaps between its marks, so its centre is a mean and needn't be a level. Weight in a distant band can pull a mark far out, and the centre too.", "The shares of the highest filled and the lowest empty state are means over any states that are degenerate with them. Those within 0.3 eV can differ, since a flatter band nearby can outweigh that state.", "The rest of the states lies in shells that aren't named, such as most elements' outer s, or in no orbital, as between the atoms.", "These states are calculated without spin–orbit coupling, which would split I 5p and Sn 5p.", "The remaining notes are on the crystal's structure and ground state.", "The gap of a halide in r²SCAN+rVV10 is typically 25 to 35% too narrow, by our tests."], "caution": "The crystal's structure or ground state is in some doubt; see the notes after the results.", "structure": {"cell": {"a": 17.954, "b": 4.23, "c": 11.781, "beta": 117.15}, "sites": [["Sn", "4i", 0.1339, 0, 0.3958], ["Sn", "4i", 0.369, 0, 0.0903], ["I", "4i", 0.0856, 0, 0.7007], ["Cl", "4i", 0.2244, 0, 0.0913], ["Cl", "4i", 0.2818, 0, 0.4104], ["Cl", "4i", 0.4045, 0, 0.7728]], "relaxed_in": "r²SCAN+rVV10", "starting_structure": "a calculated one from the Alexandria database"}, "values": {"filled_shells": {"Sn 5s": {"electrons_per_atom": 1.9, "centre_eV": -4.7, "lower_mark_eV": -7.5, "upper_mark_eV": -0.3}, "Sn 5p": {"electrons_per_atom": 1.4, "centre_eV": null, "lower_mark_eV": null, "upper_mark_eV": -1.0}, "I 5p": {"electrons_per_atom": 5.2, "centre_eV": -1.5, "lower_mark_eV": -3.7, "upper_mark_eV": -0.3}, "Cl 3p": {"electrons_per_atom": 5.4, "centre_eV": -2.63, "lower_mark_eV": -4.7, "upper_mark_eV": -1.1}}, "shares_within_0.3_eV_of_the_valence_band_top_percent": {"I 5p": 35, "Cl 3p": 33, "Sn 5s": 26, "Sn 5p": 5, "the rest": 1}, "shares_within_0.3_eV_of_the_conduction_band_bottom_percent": {"Sn 5p": 75, "Cl 3p": 4, "I 5p": 3, "Sn 5s": 2, "the rest": 15}, "shares_of_the_highest_filled_state_percent": {"I 5p": 36, "Cl 3p": 31, "Sn 5s": 27, "Sn 5p": 4, "the rest": 1}, "shares_of_the_lowest_empty_state_percent": {"Sn 5p": 77, "Cl 3p": 3, "I 5p": 2, "Sn 5s": 2, "the rest": 17}}, "ground_state": {"method": "r²SCAN+rVV10", "program": "our DFT code", "energy_above_hull_meV_per_atom": 61, "magnetic_order": "none"}, "notes_on_the_results": {"notes": ["Part of Sn 5p lies far down, among the s bands, which pull its lower mark down to −14.2 eV, and can pull its centre too, which comes out at −4.18 eV, so neither is given as a value.", "The remaining notes are on the crystal's structure and ground state.", "The crystal's relaxation moved far from the starting structure."]}, "run_times": {"this_property": ["Our DFT code, r²SCAN+rVV10 single point with density of states (12 atoms, 7×7×7 k-mesh, 14×14×14 k-mesh for the density of states): 2.6 min on 16 vCPUs (Intel Xeon)."]}}